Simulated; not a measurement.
{"material": "amorphous Ga₃₀As₆Te₆₄", "nominal_atomic_percent": {"As": 6.0, "Ga": 30.0, "Te": 64.0}, "how_its_cells_were_made": "A learned potential (a NEP) cooled 6 melts of about 100 atoms (starting temperature 1200 K) at 0.7 K/ps, under 0.3 GPa, and another, PET-MAD, annealed them. VASP, in r²SCAN+rVV10 without spin, then relaxed each glass's atoms and volume at 0 K. The melts were cooled under a load, which was chosen to bring six trial glasses near their measured densities. So fast a quench leaves more disorder than a real glass has, and the composition may really crystallise or unmix.", "cell": "Number 4 of 6. One cell's values scatter about the glass's.", "atoms_in_the_cell": {"As": 6, "Ga": 30, "Te": 64}, "structure": {"method": "A learned potential's quench, last relaxed in r²SCAN+rVV10 by our DFT code.", "cubic_cell_side_angstrom": 14.921, "positions_angstrom": {"As": [[1.14, 13.81, 9.27], [2.28, 9.41, 11.4], [9.4, 4.92, 10.41], [2.67, 6.61, 14.24], [2.85, 14.58, 7.65], [7.31, 5.97, 9.53]], "Ga": [[7.81, 5.13, 7.22], [11.26, 13.35, 7.13], [0.55, 0.66, 3.67], [9.64, 10.99, 5.78], [13.05, 9.93, 6.06], [13.78, 12.54, 0.91], [5.51, 6.56, 4.07], [0.27, 6.56, 13.78], [7.55, 12.35, 8.12], [5.67, 12.33, 1.68], [2.51, 13.06, 4.06], [12.66, 9.52, 14.57], [6.41, 13.45, 11.73], [5.93, 2.91, 10.74], [4.92, 14.34, 8.94], [3.23, 5.29, 1.3], [9.51, 7.54, 13.89], [7.74, 10.84, 14.43], [9.39, 1.07, 12.16], [10.07, 2.64, 1.08], [3.79, 5.89, 12.2], [0.08, 4.39, 3.86], [11.94, 6.0, 1.53], [5.75, 8.33, 0.48], [6.92, 8.67, 6.94], [0.53, 5.74, 9.98], [12.78, 0.03, 10.16], [0.62, 8.65, 7.6], [14.66, 12.89, 12.49], [9.1, 14.41, 0.96]], "Te": [[0.06, 7.92, 11.52], [2.18, 13.19, 11.64], [1.75, 6.3, 7.76], [9.99, 11.39, 8.47], [13.79, 14.66, 14.27], [5.57, 12.22, 13.89], [4.21, 7.83, 10.55], [11.67, 4.22, 14.5], [1.64, 10.51, 9.14], [2.67, 2.77, 0.57], [4.27, 8.86, 4.23], [4.04, 4.58, 4.91], [6.06, 3.21, 6.59], [13.69, 12.35, 6.89], [12.3, 6.21, 7.53], [0.03, 10.81, 14.14], [11.21, 0.55, 2.05], [3.25, 8.97, 0.21], [0.37, 9.14, 5.05], [5.8, 4.36, 12.93], [11.93, 1.46, 12.2], [8.11, 1.49, 14.42], [10.1, 3.94, 6.79], [8.98, 13.5, 11.48], [7.22, 8.62, 13.13], [7.18, 14.86, 7.74], [4.27, 8.49, 6.94], [0.66, 3.42, 6.25], [7.13, 14.15, 2.82], [4.83, 0.6, 11.4], [11.23, 0.73, 8.23], [8.79, 2.24, 4.96], [14.63, 4.09, 13.12], [3.13, 12.09, 1.8], [3.05, 12.25, 6.45], [7.13, 10.08, 1.99], [8.43, 2.46, 10.01], [12.91, 12.39, 10.66], [11.56, 11.12, 1.52], [14.68, 13.05, 3.45], [10.98, 9.02, 4.84], [10.21, 13.31, 4.78], [3.26, 0.77, 4.19], [0.18, 2.55, 1.84], [12.43, 4.73, 3.74], [9.95, 12.38, 14.21], [8.27, 8.38, 9.15], [7.84, 6.88, 5.22], [4.26, 3.56, 8.85], [2.04, 4.03, 11.34], [13.99, 7.6, 0.98], [8.58, 3.92, 2.83], [12.99, 8.74, 8.51], [9.0, 4.96, 13.06], [4.78, 1.06, 1.86], [0.16, 1.25, 9.79], [9.74, 7.39, 1.52], [14.17, 1.09, 5.85], [13.01, 4.84, 9.85], [5.85, 5.88, 1.49], [7.0, 11.06, 5.85], [1.91, 6.19, 3.36], [5.54, 11.8, 9.79], [11.34, 8.73, 12.49]]}}, "density": {"method": "The volume that VASP's r²SCAN+rVV10 gave after the learned potential's quench.", "known_error": "It was about 4% under the measured density in 32 chalcogenide glasses and films.", "g_per_cm3": 5.35}, "thermal_conductivity": {"method": "Calculated by the harmonic theory of Allen and Feldman, in r²SCAN+rVV10 without spin, by our plane-wave PAW DFT code. That relaxed the cell's atoms again at its volume, to 0.003 eV/Å, and found its force constants by perturbation theory, at 420 eV and Γ. They were interpolated to 4×4×4 wavevectors. The long-ranged forces of the Born charges are left out in this cell, where the filled and empty levels at that k-point, which may be a defect's, lie within 0.5 eV, and the levels there are smeared by 0.05 eV. A mode's diffusivity sums its couplings to the others by the heat flux, and we gave that sum's delta function a Gaussian's standard deviation of 0.32 meV, which is four spacings of the lower half of the modes. The modes have Bose–Einstein statistics, and the structure is frozen at every temperature. Anharmonicity, the long free paths of sound waves, any electrons' heat and a film's interfaces are left out.", "known_error": "It usually reads low, and it failed its check on changes. For about 35 chalcogenide glasses and films at room temperature, it gave a median of about 0.75 of the measured value, and 0.6 to 1.15 for eight in ten. Most bulk selenides read about 0.7, as did Ge₂Sb₂Te₅, the best-measured film, while one laboratory's films and two Te-rich glasses mostly read high. It followed the changes among bulk Ge–Ga–Se glasses, but among like tellurides it did worse than assuming none. Other temperatures are unchecked, and many such glasses soften or crystallise below 600 K.", "at_300_k_w_per_m_k": 0.143, "along_x_y_and_z_at_300_k_w_per_m_k": [0.15, 0.145, 0.134], "by_temperature_w_per_m_k": {"100 K": 0.134, "150 K": 0.139, "200 K": 0.141, "250 K": 0.143, "300 K": 0.143, "400 K": 0.144, "500 K": 0.144, "600 K": 0.144}}, "run_times": ["r²SCAN+rVV10 relaxation, perturbation theory and Allen–Feldman sums in our DFT code (100 atoms): 4,081 s on 16 vCPUs (AMD EPYC)."]}